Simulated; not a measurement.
{"formula": "KCu3O(SO4)2Cl", "space_group": "Pnma", "property": "electric field gradients and quadrupole couplings", "method": {"name": "r²SCAN+U (U = 3 eV on Cu)", "program": "dft", "known_error": "In our tests on 74 crystals, none a known magnet or with a U, 83 quadrupole couplings lay typically 10% from the measured ones, but small ones can be far off, and in four salts with nearly degenerate d orbitals Fe's Mössbauer splittings were mostly 1.6 to 3 times too large."}, "notes": ["The gradients are for atoms at rest. Vzz is the tensor's principal value of largest size. A coupling is the size of eQVzz/h, for the isotope's tabulated quadrupole moment Q (Stone, IAEA, INDC(NDS)-0833, 2021). A site's number counts its element's sites in the structure's order.", "The gradients are those of the magnetic state, whose order, uneven filling of the orbitals or slight distortion can give a site a gradient or an asymmetry that the structure's symmetry forbids. Where it makes a site's atoms differ, the largest is given. An NQR line leaves out the hyperfine field of that order, which would split it.", "The remaining notes are on the crystal's structure and ground state.", "A measured crystal that otherwise matches it is reported with a distortion to a lower symmetry, which the calculated one lacks.", "In our tests on ten oxides and oxychlorides of divalent Cu, the gap in r²SCAN with a U missed measured ones by 0.4 eV on average, and was from 1.0 too narrow to 0.4 too wide.", "r²SCAN+U can choose the wrong magnetic order, or give one to a crystal that really has none."], "caution": "Some of these results are doubtful; see the notes after them.", "structure": {"cell": {"a": 9.751, "b": 7.057, "c": 12.876}, "sites": [["K", "4c", 0.1381, 0.25, 0.4255], ["Cu", "4a", 0, 0, 0], ["Cu", "4c", 0.1518, 0.25, 0.8518], ["Cu", "4c", 0.2218, 0.25, 0.0928], ["S", "4c", 0.3316, 0.25, 0.6455], ["S", "4c", 0.4304, 0.25, 0.2902], ["Cl", "4c", 0.3621, 0.25, 0.9418], ["O", "4c", 0.0782, 0.25, 0.9901], ["O", "4c", 0.0832, 0.25, 0.2137], ["O", "4c", 0.206, 0.25, 0.7077], ["O", "4c", 0.3865, 0.25, 0.1791], ["O", "4c", 0.4553, 0.25, 0.7093], ["O", "8d", 0.1223, 0.581, 0.8447], ["O", "8d", 0.1734, 0.5798, 0.0758]], "relaxed_in": "r²SCAN+U (U = 3 eV on Cu)", "starting_structure": "a measured one from the Crystallography Open Database"}, "values": {"sites": {"K": {"Vzz_1e21_V_per_m2": -1.62, "asymmetry": 0.93, "isotope": "39K", "quadrupole_coupling_size_MHz": 2.36, "highest_NQR_line_MHz": 1.34}, "Cu1": {"Vzz_1e21_V_per_m2": -16.5, "asymmetry": 0.57, "Vzz_axis": "at 89° to its shortest bond (to O)", "isotope": "63Cu", "quadrupole_coupling_size_MHz": 88.0, "highest_NQR_line_MHz": 46.4}, "Cu2": {"Vzz_1e21_V_per_m2": -16.6, "asymmetry": 0.78, "Vzz_axis": "along b", "isotope": "63Cu", "quadrupole_coupling_size_MHz": 88.2, "highest_NQR_line_MHz": 48.3}, "Cu3": {"Vzz_1e21_V_per_m2": -16.7, "asymmetry": 0.66, "Vzz_axis": "along b", "isotope": "63Cu", "quadrupole_coupling_size_MHz": 89.0, "highest_NQR_line_MHz": 47.6}, "S1": {"Vzz_1e21_V_per_m2": -1.18, "asymmetry": 0.96, "isotope": "33S", "quadrupole_coupling_size_MHz": 1.98, "highest_NQR_line_MHz": 1.13}, "S2": {"Vzz_1e21_V_per_m2": -1.16, "asymmetry": 0.69, "isotope": "33S", "quadrupole_coupling_size_MHz": 1.94, "highest_NQR_line_MHz": 1.04}, "Cl": {"Vzz_1e21_V_per_m2": -7.99, "asymmetry": 0.32, "isotope": "35Cl", "quadrupole_coupling_size_MHz": 15.8, "highest_NQR_line_MHz": 8.03}, "O1": {"Vzz_1e21_V_per_m2": -2.88, "asymmetry": 0.46, "isotope": "17O", "quadrupole_coupling_size_MHz": 1.78, "highest_NQR_line_MHz": 0.516}, "O2": {"Vzz_1e21_V_per_m2": 14.4, "asymmetry": 0.29, "isotope": "17O", "quadrupole_coupling_size_MHz": 8.89, "highest_NQR_line_MHz": 2.62}, "O3": {"Vzz_1e21_V_per_m2": 14.1, "asymmetry": 0.25, "isotope": "17O", "quadrupole_coupling_size_MHz": 8.73, "highest_NQR_line_MHz": 2.59}, "O4": {"Vzz_1e21_V_per_m2": 14.9, "asymmetry": 0.23, "isotope": "17O", "quadrupole_coupling_size_MHz": 9.23, "highest_NQR_line_MHz": 2.74}, "O5": {"Vzz_1e21_V_per_m2": 13.0, "asymmetry": 0.31, "isotope": "17O", "quadrupole_coupling_size_MHz": 8.07, "highest_NQR_line_MHz": 2.38}, "O6": {"Vzz_1e21_V_per_m2": 13.9, "asymmetry": 0.21, "isotope": "17O", "quadrupole_coupling_size_MHz": 8.6, "highest_NQR_line_MHz": 2.56}, "O7": {"Vzz_1e21_V_per_m2": 13.7, "asymmetry": 0.36, "isotope": "17O", "quadrupole_coupling_size_MHz": 8.48, "highest_NQR_line_MHz": 2.48}}}, "ground_state": {"method": "r²SCAN+U", "program": "dft", "energy_above_hull_meV_per_atom": 0, "magnetic_order": "antiferromagnetic"}, "notes_on_the_results": {"notes": ["By Löwdin's projections, Cu1's d orbitals hold 9.26 electrons, and dxy + dx²−y² − (dxz + dyz)/2 − dz² is −0.63, with z along the axis of Vzz; Cu2's d orbitals hold 9.27 electrons, and dxy + dx²−y² − (dxz + dyz)/2 − dz² is −0.60, with z along the axis of Vzz; Cu3's d orbitals hold 9.28 electrons, and dxy + dx²−y² − (dxz + dyz)/2 − dz² is −0.61, with z along the axis of Vzz. These counts move charge from anions to cations, so they compare only between sites with like neighbours, and to about 0.03 electron. A positive imbalance makes Vzz more positive, but uneven p orbitals, which aren't counted, often outweigh it.", "Where the asymmetry is near 1, Vzz's sign and axis say little.", "The remaining notes are on the crystal's structure and ground state.", "The crystal's relaxation began in space group Pna2_1 with 64 atoms in the primitive cell, and ended within 0.03 Å of the higher symmetry of space group Pnma.", "In its magnetic order, a distortion shifts atoms by up to 0.02 Å, which is averaged out in the structure that is given.", "The electrons with a U may settle in several states, and this is the lowest that a search found in this cell."]}, "run_times": {"this_property": ["r²SCAN+U single point with electric field gradients (64 atoms, 48 k-points, spin-polarised): 6.8 min on 16 vCPUs (AMD EPYC).", "r²SCAN+U single point (64 atoms, 48 k-points, spin-polarised): 21 min on 16 vCPUs (Intel Xeon).", "Together these used 7.3 vCPU-hours."]}}